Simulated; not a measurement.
{"formula": "VOF2", "space_group": "P1", "property": "relaxed structure and formation energy", "method": {"name": "r²SCAN+U (U = 1 eV on V)", "program": "dft", "known_error": "On oxides and halides with a U in our tests, it missed measured formation enthalpies by 0.03 eV per atom and volumes by 1% on average. Its competing phases and elements may have used any of our builds. Put on one zero, their energies agreed within 0.13 meV per atom in nine of ten, but about one magnetic run in fifty ended in another state."}, "notes": ["The hull is built from a list of measured and predicted phases of these elements, in the same method. Most of those were relaxed by a learned potential and then loosely by DFT, which in a few left the potential's cell as it was.", "The energies of the metals with a U, and of O₂, F₂ and Cl₂, each have a shift that is fitted to measured formation enthalpies.", "In our tests on fluorides of Cr and Co, the method favoured the metal's higher valence by about 0.2 eV per metal atom, which bears on the energy above the hull.", "A label such as V1 counts that element's sites, in the structure's order.", "The formation energy is relative to V's fitted energy, O₂'s fitted energy and F₂'s fitted energy.", "In our tests on five chlorides and bromides, the gap in r²SCAN with a U was up to 1.5 eV too narrow. We have tested no fluoride, whose gap may be several eV too narrow.", "r²SCAN+U can choose the wrong magnetic order, or give one to a crystal that really has none."], "caution": "Some of these results are doubtful; see the notes after them.", "structure": {"cell": {"a": 5.136, "b": 5.128, "c": 13.11, "alpha": 90.09, "beta": 90.34, "gamma": 119.9}, "sites": [["V", "1a", 0, 0, 0], ["V", "1a", 0.0142, -0.0019, 0.4939], ["V", "1a", 0.3268, 0.7071, 0.3278], ["V", "1a", 0.3669, 0.6686, 0.8375], ["V", "1a", 0.628, 0.327, 0.1631], ["V", "1a", 0.7344, 0.3616, 0.6661], ["O", "1a", -0.0092, 0.5724, 0.7501], ["O", "1a", 0.0774, 0.7757, 0.4196], ["O", "1a", 0.3488, 0.2581, 0.0862], ["O", "1a", 0.411, -0.0044, 0.2524], ["O", "1a", 0.6521, 0.7494, 0.914], ["O", "1a", 0.9156, 0.2686, 0.5856], ["F", "1a", 0.0665, 0.3317, 0.9157], ["F", "1a", 0.2543, 0.9297, 0.9134], ["F", "1a", 0.2509, 0.3582, 0.4174], ["F", "1a", 0.3376, 0.106, 0.5858], ["F", "1a", 0.4108, 0.4056, 0.7472], ["F", "1a", 0.5805, -0.0019, 0.7422], ["F", "1a", 0.5965, 0.5976, 0.2565], ["F", "1a", 0.6553, 0.9356, 0.4223], ["F", "1a", 0.7469, 0.0758, 0.0867], ["F", "1a", 0.7469, 0.6807, 0.5886], ["F", "1a", 0.9349, 0.6725, 0.0865], ["F", "1a", 0.9933, 0.4112, 0.2503]], "relaxed_in": "r²SCAN+U (U = 1 eV on V)", "before_relaxation": {"source": "a calculated one from the Materials Project", "space_group": "P1", "cell": {"a": 5.103, "b": 5.104, "c": 13.1, "alpha": 90.03, "beta": 90.47, "gamma": 119.94}, "sites": [["V", "1a", 0, 0, 0], ["V", "1a", 0.0177, 0.0036, 0.4946], ["V", "1a", 0.3249, 0.7072, 0.3288], ["V", "1a", 0.368, 0.67, 0.8369], ["V", "1a", 0.625, 0.3245, 0.1643], ["V", "1a", 0.7386, 0.3643, 0.6657], ["O", "1a", 0, 0.5835, 0.7504], ["O", "1a", 0.0834, 0.777, 0.419], ["O", "1a", 0.342, 0.256, 0.0846], ["O", "1a", 0.4083, 0.0007, 0.2507], ["O", "1a", 0.6592, 0.7509, 0.9157], ["O", "1a", 0.9288, 0.2768, 0.5846], ["F", "1a", 0.0663, 0.3316, 0.9153], ["F", "1a", 0.2606, 0.934, 0.9148], ["F", "1a", 0.2642, 0.3631, 0.4165], ["F", "1a", 0.345, 0.102, 0.5872], ["F", "1a", 0.4139, 0.4035, 0.7477], ["F", "1a", 0.5965, 0.0028, 0.7432], ["F", "1a", 0.6026, 0.6059, 0.2542], ["F", "1a", 0.6628, 0.9458, 0.4199], ["F", "1a", 0.7436, 0.0741, 0.0856], ["F", "1a", 0.7441, 0.6814, 0.5877], ["F", "1a", 0.9353, 0.6709, 0.0858], ["F", "1a", 0.994, 0.4081, 0.2497]]}}, "values": {"formation_energy_eV_per_atom": -2.854, "energy_above_hull_meV_per_atom": 26, "band_gap_eV": 1.31, "gap_is_direct": false, "least_direct_gap_eV": 1.35, "density_g_per_cm3": 3.49, "volume_Å3_per_atom": 12.47, "magnetic_order": "ferromagnetic", "kind_of_order_is_decided_in_this_method": false, "net_moment_μB_per_formula_unit": 1.0, "dimensions_of_bonding": 3, "is_polar": true, "nearest_neighbours_Å": {"V–O": 1.63, "V–F": 1.89}, "neighbours": {"V1": "4 F (1 at 1.90, 2 at 1.91 and 1 at 1.92 Å) and 2 O at 1.95 and 1.96 Å [VF₄O₂ octahedron, angles 87 to 93°]", "V2 and V4": "2 O (1 at 1.64 to 1.65 and 1 at 2.08 Å) and 4 F at 1.89 to 1.97 Å [VO₂F₄ octahedron, uneven bonds, angles 81 to 99°]", "V3 and V5": "2 O (1 at 1.64 to 1.65 and 1 at 1.91 to 1.92 Å) and 4 F at 1.91 to 2.04 Å [VO₂F₄ octahedron, uneven bonds, angles 82 to 100°]", "V6": "2 O at 1.63 and 1.64 Å (104° apart) and 4 F at 1.90 to 2.08 Å [VO₂F₄ octahedron, uneven bonds, angles 75 to 104°]", "O1, O2, O3, O4, O5 and O6": "2 V (1 at 1.63 to 1.65 and 1 at 1.91 to 2.08 Å) (150 to 161° apart)", "F1, F2, F3, F4, F5, F6, F7, F8, F9, F11 and F12": "2 V at 1.89 to 2.08 Å (142 to 165° apart)", "F10": "2 V at 1.90 and 1.97 Å (140° apart)"}, "shortest_distances_of_other_pairs_Å": {"V–V": 3.46}, "lowest_mixture_of_other_formulas": [{"formula": "V4O5F7", "space_group": "P1", "share_of_atoms": 0.5, "formation_energy_eV_per_atom": -2.772, "structure_is_from": "the Materials Project"}, {"formula": "V4O3F9", "space_group": "P1", "share_of_atoms": 0.5, "formation_energy_eV_per_atom": -2.96, "structure_is_from": "the Materials Project"}], "energy_above_that_mixture_meV_per_atom": 11}, "measured": ["Measured on VOF2 (phase not stated): density 3.396 g/cm³ (293 K, pycnometry)."], "notes_on_the_results": {"notes": ["DFT reaches this structure both by itself and after a learned potential has taken the relaxation's first steps. No distortion of lower symmetry was looked for, except any that an order of spins or orbitals brings, so the crystal may be unstable against one.", "Through its 2 O and 4 F, each V shares corners with 6 V (V–O/F–V 140 to 165°).", "The crystal lies 26 meV per atom above another structure of this formula, one from our own calculations in space group Cc. That structure has a formation energy of −2.880 eV per atom and 12.3 Å³ per atom, and is listed with 8 atoms in its primitive cell. On its own mesh of k-points, that structure's gap is 1.3 eV in r²SCAN+U (a full calculation may find another magnetic order, and a gap that differs by about 1 eV).", "The magnetic order is undecided, since the lowest states are too close to rank with confidence.", "Occupations of the d shells' natural orbitals, out of 1 for each spin, with U = 1 eV on V: V1, majority 0.93, 0.91, 0.23, 0.22, 0.14 and minority 0.21, 0.19, 0.10, 0.08 × 2; V2, majority 0.98, 0.36, 0.32, 0.27, 0.20 and minority 0.29, 0.20, 0.19, 0.18, 0.08; V3, majority 0.95, 0.36, 0.32, 0.28, 0.22 and minority 0.28, 0.21, 0.19, 0.18, 0.09; V4, majority 0.98, 0.36, 0.34, 0.31, 0.19 and minority 0.29, 0.19, 0.18 × 2, 0.08. Other sites are left out.", "The electrons with a U may settle in several states, and this is the lowest that a search found in this cell.", "The band gap is indirect, from the zone-boundary point k = (0.5, 0, −0.5) to a point near k = (−0.38, 0.5, 0.26). Both edges of the gap belong to the majority spin. The least direct gap within one spin lies at the zone-boundary point k = (0.5, −0.5, 0). Here k is in the reciprocal axes of the conventional cell."]}, "run_times": {"relaxation_and_ground_state": ["The learned potential PET-OMat, first guess at the structure, which DFT may not use (24 atoms): 14 s on 4 vCPUs (AMD EPYC).", "r²SCAN+U single point, 62 runs (spin-polarised): from 12 s (24 atoms, 24 k-points, light settings) to 3.9 min (48 atoms, 80 k-points) on 16 vCPUs (AMD EPYC), summing to 46 min.", "r²SCAN+U single point (24 atoms, 40 k-points, light settings): 28 s on 4 vCPUs (AMD EPYC).", "r²SCAN+U search for the lowest filling of the orbitals, 3 runs (24 atoms, 9 k-points, spin-polarised, light settings): 34 s to 3.0 min each on 4 vCPUs (AMD EPYC), summing to 5.9 min.", "r²SCAN+U relaxation, 8 runs (spin-polarised): from 30 s (24 atoms, 40 k-points, 6 steps) to 3.0 min (48 atoms, 20 k-points, 7 steps) on 16 vCPUs (AMD EPYC), summing to 10 min.", "r²SCAN+U single point with band energies, 2 runs (24 atoms, 160 k-points, spin-polarised): 1.7 min (bands at 51 k-points) and 1.7 min (bands at 133 k-points) on 16 vCPUs (AMD EPYC).", "Together these used 16 vCPU-hours."]}}